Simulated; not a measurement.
{"step": "CH2NH2* → CH2* + NH2*", "face": "Ti₅Si₃(0001)", "about": "Part of a network of reactions for the thermal atomic layer deposition of Ti5Si3 on itself. The slab was cut from the crystal at rev-vdW-DF2's lattice (a = 7.444, c = 5.105 Å), and is 7.7 Å thick, with its lowest 53% of atoms held and Si and Ti outermost. In rev-vdW-DF2 it had the lowest surface energy of 13 endings of 3 low-index faces that aren't polar, each in its smallest cell, at chemical potentials midway between those of the film's equilibria with its two neighbouring solids. It's a magnet in rev-vdW-DF2, with up to 0.3 μB on an atom, and the learned potentials that proposed its structures take no spin. In rev-vdW-DF2's tests of this slab with Cl, CO and an adatom, a finer k-mesh than the energies' moved an energy of adsorption by up to 0.005 eV (0.2%), and more held layers by 0.08 eV (3.8%), where the percentages are of those energies' mean size. The moments lie in the slab's held underside, and the calculated crystal has none. They vary by a few μB a cell with the method and the k-mesh, at little cost in energy. r²SCAN+rVV10 would make the clean slab a stronger magnet, and 10 meV an atom lower than without spin, but that state isn't used.", "method": "Plane-wave PAW DFT in our DFT code. rev-vdW-DF2 made the structures and vibrations, from starts that learned potentials proposed, and r²SCAN+rVV10, optB88-vdW and RPBE are single points on those structures. optB88-vdW is close kin to rev-vdW-DF2, so their agreement shows little, and RPBE has no dispersion, so it binds large fragments too weakly. A star marks what is adsorbed. Each fragment is alone in its cell on a clean face, where a film that grows is crowded and rough. Energies are electronic, with no zero-point energy unless they say so. The slab is Ti54Si36, with its lowest 48 atoms held, in a cell of 1.44 nm² by 22.5 Å, with a dipole correction. Its k-mesh is 2×2 shifted for structures and 3×3 shifted for energies, which are extrapolated from a Gaussian smearing of 0.2 eV. Each energy had a search for lower electronic states. rev-vdW-DF2's also tested for a magnet, and the other methods have spin only where it found one. Wavenumbers are with the slab held still, so by the reduced mass the stretch of a bond to one of its atoms is too low, by up to about half where that atom is much the lighter. Reactants and products are each at their lowest found, and apart, from runs that aren't among those timed here. Atoms count as bonded within 1.22 times the sum of their covalent radii plus 0.1 Å, and hollows of different stacking aren't told apart.", "search": "The learned potential PET-MAD began 18 scans and 40 guesses with the bonds half made, and refined the lowest, which it also tried at 24 other places. Another learned potential climbed from 32 copies of the lowest tops. DFT tried 1 of the lowest paths, and a lower one may exist. Moves between sites and conformers are taken to be faster than the step. One calculator jumped between all these structures, which is the likely cause of any warning on its trajectory's energy.", "known_errors": ["Against 15 barriers of small molecules on Ru, Rh, Ir and NiAl, derived from measurements (three are those of functionals that match molecular beams, one of them RPBE), the mean absolute error was 0.41 eV (46% of the mean size) in rev-vdW-DF2, 0.50 (55%) in r²SCAN+rVV10, 0.35 (39%) in optB88-vdW and 0.16 (18%) in RPBE. On average rev-vdW-DF2 put the 7 from the gas 0.56 eV (77%) too low, the 5 splittings on the surface 0.29 eV (31%) too low and the 3 recombinations 0.28 eV (22%) too high. In rev-vdW-DF2, 29 differences between them of over 0.2 eV (0.87 on average) were 58% off, and 86% had the right sign. So rev-vdW-DF2 missed our pass mark (0.2 eV and 25%, with differences under 50% off and 85% right in sign). RPBE met it. Trends between faces are barely tested. No measured case had a halogen, a precursor or a large ligand, or was on Mo or a silicide.", "A random 162 steps were searched again on PET-MAD alone, about three times as hard and from another seed. In rev-vdW-DF2 its top was over 0.1 eV lower (about 14% of a typical barrier) in 24, and that much higher in 11. Only 10 of the lower ones were converged saddles that lead to the products, and those were at most 0.5 eV lower.", "As a test of the program alone, VASP made r²SCAN+rVV10 single points on the same structures for 1099 steps of smaller fragments without spin. Its barriers differed from our DFT code's by a mean 0.004 eV (0.6% of their mean size), and by at most 0.03."], "outcome": "The top is a saddle that was converged on DFT's forces, with a negative curvature along its mode. DFT relaxations from its two sides gave the structures before and after it. Those could stop at 0.05 eV/Å, so either may be a shelf and no true minimum.", "top_above_the_reactants_eV": {"rev-vdW-DF2": 0.7, "r²SCAN+rVV10": 0.75, "optB88-vdW": 0.66, "RPBE": 0.7, "range": "0.09 eV, 13% of their mean size (0.09 eV without RPBE)"}, "reaction_energy_eV": {"rev-vdW-DF2": -0.8, "r²SCAN+rVV10": -0.85, "optB88-vdW": -0.79, "RPBE": -0.57, "range": "0.28 eV, 37% of their mean size (0.06 eV without RPBE)", "signs": "agree"}, "rates": {"about": "By transition-state theory, at kT/h over the highest in free energy of the top and the two sides, with no tunnelling, diffusion or count of equivalent paths. Where two fragments meet, a constant is per site, and is to be multiplied by both coverages. The adsorbate's atoms vibrate harmonically on a rigid slab, with imaginary modes and those under 50 cm⁻¹ raised to that, which understates the entropy of what is loosely bound.", "°C": [200, 300, 400], "forward": {"rev-vdW-DF2_zero_point_change_to_the_top_eV": -0.12, "rev-vdW-DF2_prefactor_over_the_top_at_300_°C_per_s": "1.4e+13", "log10_rate_constant_per_s": {"rev-vdW-DF2": [6.9, 8.1, 9.0], "r²SCAN+rVV10": [6.4, 7.7, 8.6], "optB88-vdW": [7.3, 8.4, 9.2], "RPBE": [6.9, 8.1, 8.9], "range": [0.9, 0.7, 0.6], "range_without_RPBE": [0.9, 0.7, 0.6]}}, "backward": {"rev-vdW-DF2_zero_point_change_to_the_top_eV": 0.07, "rev-vdW-DF2_prefactor_over_the_top_at_300_°C_per_s": "2.3e+12", "log10_rate_constant_per_s": {"rev-vdW-DF2": [-4.3, -1.4, 0.6], "r²SCAN+rVV10": [-5.3, -2.3, -0.1], "optB88-vdW": [-3.8, -1.0, 1.0], "RPBE": [-1.9, 0.6, 2.3], "range": [3.4, 2.9, 2.4], "range_without_RPBE": [1.5, 1.3, 1.1]}}}, "in_rev-vdW-DF2": {"apart": {"CH2NH2*": "C to 3 Ti; N to 1 Ti", "CH2*": "C to 3 Ti; H to 1 Ti (×2)", "NH2*": "N to 3 Ti"}, "along_the_path": {"before": {"eV_against_the_top_on_the_structures_mesh": -0.7, "parting_C1–N4_Å": 1.49, "bonded": "C to 3 Ti; H to 1 Ti; N to 1 Ti"}, "top": {"eV_against_the_top_on_the_structures_mesh": 0.0, "parting_C1–N4_Å": 2.09, "bonded": "C to 3 Ti; N to 1 Ti"}, "after": {"eV_against_the_top_on_the_structures_mesh": -0.52, "parting_C1–N4_Å": 3.45, "bonded": "C to 1 Si and 2 Ti; N to 1 Ti"}}, "at_the_top": {"bonds_to_the_slab_Å": {"C1–Ti(s)": [2.17, 2.17, 2.44], "N4–Ti(s)": [2.0]}, "own_bonds_Å": {"C1–H2": 1.12, "C1–H3": 1.12, "N4–H5": 1.02, "N4–H6": 1.02}, "bader_charge_e": -0.95, "bader_charges_e": {"C1": -0.64, "H2": 0.01, "H3": 0.01, "N4": -1.05, "H5": 0.36, "H6": 0.36}, "work_function_eV": {"clean": 4.54, "with_it": 4.1}, "d_band_centre_of_the_bonded_atoms_when_clean_eV": 0.95, "moment_of_the_cell_μB": {"clean": 2.07, "with_it": 0.26}, "largest_move_of_a_slab_atom_Å": 0.29, "wavenumbers_cm-1": "382i 161 229 361 370 470 475 584 603 663 804 892 1320 1466 2770 2836 3382 3481", "structure_Å": "C1 0.00 0.00 1.22; H2 -0.88 0.30 1.84; H3 0.88 0.30 1.84; N4 0.00 -1.91 2.07; H5 -0.84 -1.94 2.65; H6 0.84 -1.94 2.65; Ti(s) 0.00 -2.16 0.08; Ti(s) -1.52 0.55 -0.23; Ti(s) 1.52 0.55 -0.23"}}, "doubts": ["Some of these results are doubtful; see the notes after them."], "notes_on_the_results": {"doubts": ["CH2NH2* has no spin in r²SCAN+rVV10, which would make the slab a stronger magnet. Its energy includes rev-vdW-DF2's change with spin less the clean slab's, of -0.02 eV.", "CH2NH2* had the program's warning on its electronic state: unconfirmed state.", "CH2* has no spin in r²SCAN+rVV10, which would make the slab a stronger magnet. Its energy includes rev-vdW-DF2's change with spin less the clean slab's, of -0.01 eV.", "CH2* had the program's warning on its electronic state: unconfirmed state.", "NH2* has no spin in r²SCAN+rVV10, which would make the slab a stronger magnet. Its energy includes rev-vdW-DF2's change with spin less the clean slab's, of -0.04 eV.", "NH2* had the program's warning on its electronic state: unconfirmed state.", "The top has no spin in r²SCAN+rVV10, which would make the slab a stronger magnet. Its energy includes rev-vdW-DF2's change with spin less the clean slab's, of -0.02 eV.", "The top had the program's warning on its electronic state: unconfirmed state."]}, "run_times": ["a search for a fragment's poses with the learned potential PET-MAD (96 atoms): 483 s on 16 vCPUs (Intel Xeon).", "a search for a step's saddles with the learned potential PET-MAD (96 atoms): 610 s on 16 vCPUs (Intel Xeon).", "rev-vdW-DF2 search for a saddle and its ends in our DFT code, with the learned potential PET-MAD choosing the steps (96 atoms): 1,436 s on 16 vCPUs (AMD EPYC).", "rev-vdW-DF2 relaxation of a slab in our DFT code (90 atoms): 360 s on 16 vCPUs (AMD EPYC).", "rev-vdW-DF2 single point on a slab in our DFT code, with a search for lower electronic states, 5 runs (90 to 96 atoms): 60 to 3,274 s each on 16 vCPUs (AMD EPYC, Intel Xeon).", "r²SCAN+rVV10 single point on a slab in our DFT code, with a search for lower electronic states, 2 runs (90 to 96 atoms): 187 to 226 s each on 16 vCPUs (AMD EPYC).", "optB88-vdW single point on a slab in our DFT code, with a search for lower electronic states, 2 runs (90 to 96 atoms): 1,603 to 3,314 s each on 16 vCPUs (Intel Xeon).", "RPBE single point on a slab in our DFT code, with a search for lower electronic states, 2 runs (90 to 96 atoms): 799 to 1,136 s each on 16 vCPUs (AMD EPYC).", "searches for saddles and their ends with a learned potential, and not DFT (96 atoms): 19 s on one shared H100.", "rev-vdW-DF2 force constants of an adsorbate by finite differences in our DFT code (96 atoms): 1,785 s on 16 vCPUs (AMD EPYC)."]}